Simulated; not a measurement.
{"formula": "SrCuN", "space_group": "Pnma", "property": "electronic permittivity and Born charges", "method": {"name": "HSE06 perturbation theory, with the ions held, on the structure from r²SCAN", "program": "dft", "known_error": "In our tests of HSE06 on 19 crystals without moments, the electronic permittivity was typically 2% from the measured one, and at worst 35% too low."}, "notes": ["The structure's stability wasn't tested in HSE06."], "caution": "Some of these results are doubtful; see the notes after them.", "structure": {"cell": {"a": 9.035, "b": 13.188, "c": 5.362}, "sites": [["Sr", "4c", 0.0199, 0.25, 0.0032], ["Sr", "8d", 0.1613, 0.5863, 0.5169], ["Cu", "4a", 0, 0, 0], ["Cu", "8d", 0.176, 0.1572, 0.5166], ["N", "4c", 0.2557, 0.25, 0.2878], ["N", "8d", 0.0868, 0.0803, 0.7611]], "relaxed_in": "r²SCAN", "starting_structure": "a measured one from the Crystallography Open Database"}, "values": {"electronic_permittivity": null, "refractive_index": null, "principal_refractive_indices": null, "birefringence": null, "reflectance_below_the_gap": null, "electronic_polarisability_Å3_per_formula_unit": null, "electronic_permittivity_tensor": null, "born_charges_e": null}, "ground_state": {"method": "r²SCAN", "program": "dft", "energy_above_hull_meV_per_atom": 0, "magnetic_order": "none"}, "notes_on_the_results": {"notes": ["The numbers that follow are only as calculated, and are too unsure to count as results. The response to a field didn't converge with the k-points of our usual mesh, and no finer one was run.", "Electronic permittivity ε∞, with the ions held: 6.13 along a, 7.01 along b and 6.56 along c, with a mean of 6.57. Well below the gap and above the vibrations, the mean gives a refractive index of 2.562, and the birefringence is 0.172.", "Born charges in e, as means over directions: Sr1 +2.33, Sr2 +2.45 (principal values +2.09, +2.38 and +2.87), Cu1 +0.15 (principal values −0.89, −0.82 and +2.17), Cu2 +0.14 (principal values −0.84, −0.71 and +1.96), N1 −2.50 (principal values −2.89, −2.84 and −1.78), N2 −2.57 (principal values −4.27, −1.84 and −1.61).", "Where the gap without exact exchange is narrow or closed, as it is here, HSE06's electronic permittivity can be far off.", "The remaining notes are on the crystal's structure and ground state.", "In r²SCAN, a gap as narrow as this crystal's is often half the real one, or less."]}, "run_times": {"this_property": ["HSE06 single point (36 atoms, 16 k-points): 90 s on 16 vCPUs (Intel Xeon).", "HSE06 DFPT permittivity and Born charges with their ground state (36 atoms, 16 k-points): 64 min on 32 vCPUs (Intel Xeon).", "Together these used 35 vCPU-hours."]}}